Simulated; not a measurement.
{"formula": "LaIrGe", "space_group": "P2_13", "property": "Bader charges", "method": {"name": "r²SCAN, with Bader's analysis of the density", "program": "our DFT code", "known_error": "In our tests on over 100 crystals, our DFT code's and VASP's mean charges of an element differed by 0.01 e in the median, and by about 0.3 e at most, in perchlorates, where our DFT code's match a calculation with all the electrons."}, "notes": ["A Bader charge is not an oxidation state: in a salt it's usually smaller, and in an alloy it also counts how the atoms share the space.", "Our own script averages the atoms' charges, and gives any maximum of the density on a bond between two like atoms of a non-metal or metalloid to those atoms.", "Electrons between the atoms, as in an electride, count as an atom's unless the density has a maximum there.", "The values leave out spin–orbit coupling."], "values": {"mean_charges_e": {"La": 1.58, "Ir": -1.48, "Ge": -0.09}, "mean_basin_volumes_Å3": {"La": 22.7, "Ir": 26.9, "Ge": 19.3}}, "structure": {"cell": {"a": 6.508}, "sites": [["La", "4a", 0.1154, 0.1154, 0.1154], ["Ir", "4a", 0.8139, 0.8139, 0.8139], ["Ge", "4a", 0.4107, 0.4107, 0.4107]], "relaxed_in": "r²SCAN", "starting_structure": "a calculated one from the Alexandria database"}, "ground_state": {"method": "r²SCAN", "program": "our DFT code", "energy_above_hull_meV_per_atom": 0, "magnetic_order": "none"}, "run_times": {"this_property": ["Our DFT code, r²SCAN single point with Bader charges (12 atoms, 432 k-points): 92 s on 4 vCPUs (Intel Xeon)."]}}